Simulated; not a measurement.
{"formula": "BaBi2F11", "space_group": "Ibam", "property": "band gap", "method": {"name": "HSE06, without phonons or spin–orbit coupling, but for the values that name the coupling", "program": "dft", "known_error": "In our tests HSE06 closed several narrow gaps, of up to 0.3 eV, and an optical one of 0.75 eV. A zero can also be false where the real crystal has a lower symmetry."}, "notes": ["The calculation keeps the crystal's symmetry, so it could miss a gap that needs orbitals or charges to order, or atoms to pair."], "caution": "The crystal's structure or ground state is in some doubt; see the notes after the results.", "values": {"band_gap_eV": 0.0, "band_gap_with_spin_orbit_eV": 0.0}, "structure": {"cell": {"a": 8.147, "b": 10.516, "c": 12.142}, "sites": [["Ba", "4a", 0, 0, 0.25], ["Bi", "8j", 0.1359, 0.3202, 0], ["F", "4d", 0.5, 0, 0], ["F", "8j", 0.1338, 0.7178, 0], ["F", "16k", 0.1002, 0.1935, 0.1273], ["F", "16k", 0.2435, 0.0755, 0.3808]], "relaxed_in": "r²SCAN", "starting_structure": "a calculated one from the Alexandria database"}, "ground_state": {"method": "r²SCAN", "program": "dft", "energy_above_hull_meV_per_atom": 83, "band_gap_eV": 0.0, "band_gap_with_spin_orbit_eV": 0.0, "magnetic_order": "none"}, "notes_on_the_results": {"notes": ["When HSE06 is made self-consistent with spin–orbit coupling, there is still no gap.", "The remaining notes are on the crystal's structure and ground state.", "The ground state's Fermi level lies about 0.6 eV above a gap of about 1.7 eV, with 2 electrons between them for every 28 atoms.", "By the formula's charges, its Bi has a partly filled s shell, so in the real crystal those ions may split into two valences and open a gap. In our tests BaBiO₃, SrBiO₃ and BiO₂ were metals with one Bi site, but had gaps in lower forms with two."]}, "run_times": {"this_property": ["HSE06 single point with band energies (28 atoms, 45 k-points, bands at 7 k-points): 48 s on 32 vCPUs (AMD EPYC).", "r²SCAN+SOC single point with band energies (28 atoms, 48 k-points, with a search for the band edges over many further k-points): 73 s on 16 vCPUs (AMD EPYC).", "HSE06+SOC single point with band energies (28 atoms, 45 k-points, bands at 3 k-points): 17 min on 8 vCPUs (AMD EPYC).", "Together these used 3.1 vCPU-hours."]}}